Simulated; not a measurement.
{"formula": "Pd4S", "space_group": "P-42_1c", "property": "Raman spectrum", "method": {"name": "harmonic modes at Γ, from force constants by perturbation theory in r²SCAN", "program": "The DFT code, with our own scripts for the modes and their symmetries", "known_error": "In our tests on 8 metals, half of 23 measured Raman lines were met within 2.1%, but three were 13 to 15% off."}, "notes": ["Only a few kinds of bond are examined in naming a mode's motion, so it may also stretch others.", "The lines' areas aren't calculated.", "The k-points can move a metal's low modes far: in our tests a denser mesh raised one by half in one metal, and made a large imaginary one real in another."], "caution": "Some of these results are doubtful; see the notes after them.", "structure": {"cell": {"a": 5.15, "c": 5.617}, "sites": [["Pd", "8e", 0.1488, 0.2676, 0.3421], ["S", "2a", 0, 0, 0]], "relaxed_in": "r²SCAN", "starting_structure": "a calculated one from the Materials Project"}, "values": {"lines_allowed_by_symmetry": 17, "strongest_line_cm-1": null, "strongest_line_percent_of_area": null, "strongest_line_efficiency_1e-9_per_cm_per_sr": null, "total_efficiency_1e-9_per_cm_per_sr": null, "lines": [{"frequency_cm-1": 57, "symmetry": "E", "kinetic_energy_and_motion": "Pd 98%"}, {"frequency_cm-1": 67, "symmetry": "B1", "kinetic_energy_and_motion": "Pd 96%"}, {"frequency_cm-1": 93, "symmetry": "A1", "kinetic_energy_and_motion": "Pd 100%"}, {"frequency_cm-1": 97, "symmetry": "E", "kinetic_energy_and_motion": "Pd 99%"}, {"frequency_cm-1": 101, "symmetry": "A1", "kinetic_energy_and_motion": "Pd 100%"}, {"frequency_cm-1": 116, "symmetry": "E", "kinetic_energy_and_motion": "Pd 97%"}, {"frequency_cm-1": 123, "symmetry": "B1", "kinetic_energy_and_motion": "Pd 99%"}, {"frequency_cm-1": 126, "symmetry": "A1", "kinetic_energy_and_motion": "Pd 100%"}, {"frequency_cm-1": 127, "symmetry": "B2", "kinetic_energy_and_motion": "Pd 77%, S 23%"}, {"frequency_cm-1": 137, "symmetry": "E", "kinetic_energy_and_motion": "Pd 86%"}, {"frequency_cm-1": 165, "symmetry": "B1", "kinetic_energy_and_motion": "Pd 100%"}, {"frequency_cm-1": 168, "symmetry": "E", "kinetic_energy_and_motion": "Pd 96%"}, {"frequency_cm-1": 176, "symmetry": "B2", "kinetic_energy_and_motion": "Pd 87%"}, {"frequency_cm-1": 224, "symmetry": "B2", "kinetic_energy_and_motion": "S 57%, Pd 43%; stretches Pd–S"}, {"frequency_cm-1": 267, "symmetry": "E", "kinetic_energy_and_motion": "S 77%, Pd 23%; stretches Pd–S"}, {"frequency_cm-1": 271, "symmetry": "B1", "kinetic_energy_and_motion": "S 94%; stretches Pd–S"}, {"frequency_cm-1": 315, "symmetry": "E", "kinetic_energy_and_motion": "S 92%; stretches Pd–S"}], "optical_modes_by_where_symmetry_allows_them": {"Raman": "3A1 + 4B1", "Raman and infrared": "3B2 + 7E", "neither Raman nor infrared": "3A2"}}, "ground_state": {"method": "r²SCAN", "program": "dft", "energy_above_hull_meV_per_atom": 0, "magnetic_order": "none"}, "notes_on_the_results": {"notes": ["In r²SCAN the crystal has no gap, so any laser would be in resonance.", "A separate calculation of its harmonic spectrum, by frozen waves, found no imaginary mode at its own wavevectors."]}, "run_times": {"this_property": ["r²SCAN DFPT Γ-point phonons with their ground state (10 atoms, 588 k-points): 13 min on 16 vCPUs (AMD EPYC)."]}}